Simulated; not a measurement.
{"formula": "BaCaO2", "space_group": "Pnma", "property": "point defect", "of": {"defect": "O vacancy", "site": ["O", "4c", 0.1561, 0.25, 0.752]}, "method": {"name": "DD-RSH-CAM supercell at one k-point, with the atoms held where r²SCAN left them after a search in PBEsol, and corrected for its size", "program": "VASP 6.6.1, with our DFT code for the band gap and the permittivities, and pydefect 0.10.1 for the correction", "known_error": "Seven anion vacancies' levels were 0.2 eV from measured ones on average."}, "notes": ["In our tests on nine oxides of Zn, Cd or main-group metals, DD-RSH-CAM's gap was always wider than the measured one, by 0.7 eV on average. So this gap may be too wide, and levels may lie nearer one edge or both than is given.", "The remaining notes are on the crystal's structure and ground state.", "The gap in r²SCAN is typically 20 to 30% too narrow, by our tests."], "caution": "Some of these results are doubtful; see the notes after them.", "values": {"host_band_gap_eV": 5.66, "stable_charges": [2, 1, 0], "further_charges_may_be_stable": true, "transition_levels": [{"charges": "+2/+1", "above_valence_band_eV": 3.28, "below_conduction_band_eV": 2.38}, {"charges": "+1/0", "above_valence_band_eV": 4.56, "below_conduction_band_eV": 1.1}]}, "structure": {"cell": {"a": 6.256, "b": 3.713, "c": 12.127}, "sites": [["Ba", "4c", 0.0896, 0.25, 0.1421], ["Ca", "4c", 0.413, 0.25, 0.8926], ["O", "4c", 0.1561, 0.25, 0.752], ["O", "4c", 0.2158, 0.25, 0.4817]], "relaxed_in": "r²SCAN", "starting_structure": "a calculated one from the Materials Project"}, "ground_state": {"method": "r²SCAN", "program": "our DFT code", "energy_above_hull_meV_per_atom": 59, "magnetic_order": "none"}, "notes_on_the_results": {"notes": ["Charges from +2 to 0 were calculated, in a supercell of 64 atoms whose images lie 9.7 Å apart. There, at one mean-value k-point, away from Γ, VASP relaxed seven defect structures with PBEsol, and then, with r²SCAN, the best at each charge that the defect held. A relaxation stops, often at its first step in the second functional, once it is predicted to gain under 4 meV more in the first or 8 meV in the second, and that gain is counted. One that runs out of steps may have up to 50 meV left. The size correction (after Kumagai and Oba) uses a static permittivity of 15.0 to 18.8 by axis. Of two sites it is on the one that is lowest at a charge of +2, by 0.79 eV in PBEsol. Its other charges were started only there, and on another site its levels may differ.", "VASP then ran DD-RSH-CAM on three of the defect's structures and on the perfect cell, with the atoms held. Those are the states that were stable in r²SCAN or might become so, and the hybrid hasn't tested any other charge. The valence-band top is the perfect cell's highest level, moved by r²SCAN's step from its k-point to the true top, and the gap of 5.7 eV is DD-RSH-CAM's by our DFT code. DD-RSH-CAM's share of exact exchange falls from 100% at short range to 26% at long range, which is the inverse of the crystal's electronic permittivity, and is half way between at 0.4 Å.", "As the Fermi level rises through the gap, the defect's charge goes from +2 to +1, then 0. (+2/+1) lies 3.28 eV above the valence-band top and 2.38 eV below the conduction-band bottom. (+1/0) lies 4.56 eV above the valence-band top and 1.10 eV below the conduction-band bottom. No negative state was found to be stable in the gap.", "Counting from the valence-band top, the study from r²SCAN's energies, in HSE06's gap of 4.3 eV, has (+2/+1) at 2.34 eV; (+1/0) at 3.66 eV. That puts (+2/+1) 1.93 eV and (+1/0) 0.61 eV below HSE06's conduction-band bottom.", "At a charge of +2, its 2 nearest Ca (at first 2.33 Å away) move about 0.25 Å outwards, and its 4 nearest Ba (at first 2.73 to 2.78 Å away) move about 0.2 Å outwards. At a charge of +1, with one unpaired electron and 75% of the atoms' spin on four Ba and two Ca, its 2 nearest Ca (at first 2.33 Å away) move about 0.1 Å outwards, and its 4 nearest Ba (at first 2.73 to 2.78 Å away) move about 0.1 Å outwards. At a charge of 0, its 2 nearest Ca (at first 2.33 Å away) move about 0.1 Å outwards, and its 4 nearest Ba (at first 2.73 to 2.78 Å away) move about 0.1 Å outwards.", "No run was made at a negative charge, since the search stops where PBEsol shows no level of the defect's own for more electrons, so such a state isn't ruled out."]}, "run_times": {"this_property": ["Our DFT code, r²SCAN DFPT permittivity and Born charges with their ground state (16 atoms, 30 k-points, further k-points of its own for the field's response): 13 s on 16 vCPUs (AMD EPYC).", "Our DFT code, RPA@r²SCAN dielectric matrix at one q-point with its ground state (16 atoms, 4 k-points, 1,175 empty bands, 150 eV screening cutoff): 52 s on 16 vCPUs (AMD EPYC).", "Our DFT code, DD-RSH-CAM single point (16 atoms, 30 k-points): 51 s on 16 vCPUs (AMD EPYC).", "Our DFT code, DD-RSH-CAM's screened stand-in single point with band energies (16 atoms, 30 k-points, bands at 1 k-point): 92 s on 16 vCPUs (AMD EPYC).", "Our DFT code, r²SCAN single point (16 atoms, 30 k-points): 11 s on 4 vCPUs (AMD EPYC).", "Our DFT code, HSE06 single point with band energies (16 atoms, 30 k-points, bands at 1 k-point): 40 s on 16 vCPUs (AMD EPYC).", "Our DFT code, r²SCAN single point with band energies (16 atoms, 64 k-points, bands at 4 k-points): 14 s on 4 vCPUs (AMD EPYC).", "Our DFT code, r²SCAN DFPT Γ-point phonons, permittivity and Born charges with their ground state (16 atoms, 30 k-points, further k-points of its own for the field's response): 34 s on 16 vCPUs (AMD EPYC).", "pydefect, finite-size charge corrections, 9 runs: 2 to 3 s each on 4 vCPUs (AMD EPYC), summing to 23 s.", "Its runs, timed or not, include those on the perfect crystal, and the semilocal search for the defect's structures."]}}